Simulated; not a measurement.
{"formula": "RbTlCa2F6", "space_group": "Fm-3m", "property": "refractive index and optical absorption", "method": {"name": "r²SCAN with spin–orbit coupling, by independent particles, with the shift that would give HSE06's gap without the coupling, and without excitons, local fields or phonons", "program": "dft", "known_error": "In our tests it missed 15 measured gaps of compounds of Tl, Pb or Bi by 0.4 eV on average, mostly too low, and eight refractive indices were 4% too high."}, "notes": ["Each transition is smeared by 0.1 eV, which limits how well an onset is placed.", "In our tests on five halides of Tl or Pb, HSE06's gap with the coupling was 0.4 to 1.0 eV narrower than the measured one.", "The remaining notes are on the crystal's structure and ground state.", "Without spin–orbit coupling, the gap in r²SCAN of a halide of Tl or Pb is typically about 10% too narrow.", "With spin–orbit coupling a gap in r²SCAN is usually too narrow, so it needn't be nearer the real one than the gap without."], "values": {"refractive_index_at_long_wavelengths": 1.58, "electronic_permittivity": 2.49, "refractive_index_at_589_nm": 1.6, "abbe_number": 44, "onset_of_direct_absorption_at_1_per_μm_eV": 6.2, "onset_above_band_gap_eV": 0.01, "onset_of_direct_absorption_at_10_per_μm_eV": 6.2, "direct_absorption_at_589_nm_per_μm": 0, "efficiency_of_an_ideal_solar_cell_0.5_μm_thick_by_direct_absorption_percent": 0.0}, "structure": {"cell": {"a": 8.892}, "sites": [["Rb", "4a", 0, 0, 0], ["Tl", "4b", 0.5, 0.5, 0.5], ["Ca", "8c", 0.25, 0.25, 0.25], ["F", "24d", 0, 0.25, 0.25]], "relaxed_in": "r²SCAN", "starting_structure": "a calculated one, made by putting other elements into a structure from the Materials Project or the Crystallography Open Database and relaxing it with the learned potential PET-OMat"}, "ground_state": {"method": "r²SCAN", "program": "dft", "energy_above_hull_meV_per_atom": 21, "magnetic_order": "none"}, "notes_on_the_results": {"notes": ["Every transition is moved up by 0.82 eV, which without the coupling would make the least direct gap 6.79 eV, as in HSE06. The coupling narrows r²SCAN's least direct gap by 0.58 eV, to 5.39 eV, which the shift makes 6.20 eV. It narrows r²SCAN's band gap by 0.50 eV, and the same change turns the 6.69 eV in HSE06 into 6.19 eV.", "Up to 13 eV, the mean ε₂, smoothed by 0.1 eV, has peaks of 2.9 at 6.4 eV, 3.3 at 7.6 eV, 1.8 at 8.7 eV and 2.6 at 11.4 eV.", "Without the coupling, by the same functional and shift, absorption would reach 1 per μm at 6.79 eV, which is 0.10 eV above its band gap of 6.69 eV; the index at 589 nm would be 1.59; the Abbe number would be 47.7; a film's efficiency would be 0.0%."]}, "run_times": {"this_property": ["r²SCAN single point (10 atoms, 6×6×6 k-mesh): 5 s on 4 vCPUs (Intel Xeon).", "HSE06 single point with band energies, 2 runs (10 atoms, 3×3×3 k-mesh): 10 s (bands at 3 k-points) and 12 s (bands at 1 k-point) on 16 vCPUs (AMD EPYC).", "r²SCAN+SOC single point with band energies (10 atoms, 4×4×4 k-mesh, with a search for the band edges over many further k-points): 6 s on 16 vCPUs (Intel Xeon).", "r²SCAN+SOC single point with independent-particle optics (10 atoms, 5×5×5 k-mesh, 30×30×30 k-mesh for the optics, 182 bands): 6.7 min on 16 vCPUs (Intel Xeon).", "r²SCAN single point with independent-particle optics (10 atoms, 5×5×5 k-mesh, 30×30×30 k-mesh for the optics, 91 bands): 45 s on 16 vCPUs (Intel Xeon).", "r²SCAN single point with independent-particle optics (10 atoms, 5×5×5 k-mesh, 91 bands, k·p interpolation between the k-points): 30 s on 4 vCPUs (Intel Xeon).", "Together these used 2.1 vCPU-hours."]}}